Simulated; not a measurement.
{"step": "CHCHNCH* → CHCHN* + CH*", "face": "NiAl(100)", "about": "Part of a network of reactions for the thermal atomic layer deposition of NiAl on itself. The slab was cut from the crystal at rev-vdW-DF2's lattice (a = 2.881 Å), and is 8.6 Å thick, with its lowest 57% of atoms held and Al outermost. In rev-vdW-DF2 its surface energy is 26% above that of the lowest face that was tried, (110), at chemical potentials midway between those of the film's equilibria with its two neighbouring solids. In rev-vdW-DF2's tests of this slab with Cl, CO and an adatom, a finer k-mesh than the energies' moved an energy of adsorption by up to 0.02 eV (1.4%), a wider cell (where the site was the same) by 0.007 eV (0.4%), and more held layers by 0.03 eV (1.9%), where the percentages are of those energies' mean size.", "method": "Plane-wave PAW DFT in our DFT code. rev-vdW-DF2 made the structures and vibrations, from starts that learned potentials proposed, and r²SCAN+rVV10, optB88-vdW and RPBE are single points on those structures. optB88-vdW is close kin to rev-vdW-DF2, so their agreement shows little, and RPBE has no dispersion, so it binds large fragments too weakly. A star marks what is adsorbed. Each fragment is alone in its cell on a clean face, where a film that grows is crowded and rough. Energies are electronic, with no zero-point energy unless they say so. The slab is Al48Ni36, with its lowest 48 atoms held, in a cell of 1.00 nm² by 25 Å, with a dipole correction. Its k-mesh is 2×2 shifted for structures and 3×3 shifted for energies, which are extrapolated from a Gaussian smearing of 0.2 eV. Each energy had a search for lower electronic states. rev-vdW-DF2's also tested for a magnet, and the other methods have spin only where it found one. Wavenumbers are with the slab held still, so by the reduced mass the stretch of a bond to one of its atoms is too low, by up to about half where that atom is much the lighter. Reactants and products are each at their lowest found, and apart, from runs that aren't among those timed here. Atoms count as bonded within 1.22 times the sum of their covalent radii plus 0.1 Å, and hollows of different stacking aren't told apart.", "search": "The learned potential PET-MAD began 18 scans and 40 guesses with the bonds half made, and refined the lowest, which it also tried at 24 other places. Another learned potential climbed from 32 copies of the lowest tops. DFT tried 1 of the lowest paths, and a lower one may exist. Moves between sites and conformers are taken to be faster than the step. One calculator jumped between all these structures, which is the likely cause of any warning on its trajectory's energy.", "known_errors": ["Against 15 barriers of small molecules on Ru, Rh, Ir and NiAl, derived from measurements (three are those of functionals that match molecular beams, one of them RPBE), the mean absolute error was 0.41 eV (46% of the mean size) in rev-vdW-DF2, 0.50 (55%) in r²SCAN+rVV10, 0.35 (39%) in optB88-vdW and 0.16 (18%) in RPBE. On average rev-vdW-DF2 put the 7 from the gas 0.56 eV (77%) too low, the 5 splittings on the surface 0.29 eV (31%) too low and the 3 recombinations 0.28 eV (22%) too high. In rev-vdW-DF2, 29 differences between them of over 0.2 eV (0.87 on average) were 58% off, and 86% had the right sign. So rev-vdW-DF2 missed our pass mark (0.2 eV and 25%, with differences under 50% off and 85% right in sign). RPBE met it. Trends between faces are barely tested. No measured case had a halogen, a precursor or a large ligand, or was on Mo or a silicide.", "A random 162 steps were searched again on PET-MAD alone, about three times as hard and from another seed. In rev-vdW-DF2 its top was over 0.1 eV lower (about 14% of a typical barrier) in 24, and that much higher in 11. Only 10 of the lower ones were converged saddles that lead to the products, and those were at most 0.5 eV lower.", "As a test of the program alone, VASP made r²SCAN+rVV10 single points on the same structures for 1099 steps of smaller fragments without spin. Its barriers differed from our DFT code's by a mean 0.004 eV (0.6% of their mean size), and by at most 0.03."], "outcome": "The top is a saddle that was converged on DFT's forces, with a negative curvature along its mode. DFT relaxations from its two sides gave the structures before and after it. Those could stop at 0.05 eV/Å, so either may be a shelf and no true minimum.", "top_above_the_reactants_eV": {"rev-vdW-DF2": 0.67, "r²SCAN+rVV10": 0.66, "optB88-vdW": 0.6, "RPBE": 0.68, "range": "0.08 eV, 12% of their mean size (0.07 eV without RPBE)"}, "reaction_energy_eV": {"rev-vdW-DF2": -1.15, "r²SCAN+rVV10": -1.29, "optB88-vdW": -1.24, "RPBE": -1.22, "range": "0.14 eV, 11% of their mean size (0.14 eV without RPBE)", "signs": "agree"}, "rates": {"about": "By transition-state theory, at kT/h over the highest in free energy of the top and the two sides, with no tunnelling, diffusion or count of equivalent paths. Where two fragments meet, a constant is per site, and is to be multiplied by both coverages. The adsorbate's atoms vibrate harmonically on a rigid slab, with imaginary modes and those under 50 cm⁻¹ raised to that, which understates the entropy of what is loosely bound.", "°C": [200, 300, 400], "forward": {"rev-vdW-DF2_zero_point_change_to_the_top_eV": -0.06, "rev-vdW-DF2_prefactor_over_the_top_at_300_°C_per_s": "7.8e+12", "log10_rate_constant_per_s": {"rev-vdW-DF2": [6.3, 7.5, 8.3], "r²SCAN+rVV10": [6.4, 7.6, 8.4], "optB88-vdW": [7.0, 8.1, 8.9], "RPBE": [6.3, 7.5, 8.3], "range": [0.7, 0.6, 0.6], "range_without_RPBE": [0.7, 0.6, 0.6]}}, "backward": {"rev-vdW-DF2_zero_point_change_to_the_top_eV": -0.03, "rev-vdW-DF2_prefactor_over_the_top_at_300_°C_per_s": "9.7e+12", "log10_rate_constant_per_s": {"rev-vdW-DF2": [-6.1, -2.8, -0.4], "r²SCAN+rVV10": [-7.5, -3.9, -1.4], "optB88-vdW": [-6.3, -2.9, -0.5], "RPBE": [-7.0, -3.4, -1.0], "range": [1.4, 1.1, 1.0], "range_without_RPBE": [1.4, 1.1, 1.0]}}}, "in_rev-vdW-DF2": {"apart": {"CHCHNCH*": "C to 2 Al (×2); N to 2 Al", "CH*": "C to 4 Al", "CHCHN*": "C to 2 Al; N to 2 Al"}, "along_the_path": {"before": {"eV_against_the_top_on_the_structures_mesh": -0.65, "parting_N5–C6_Å": 1.51, "bonded": "C to 2 Al (×2); N to 2 Al"}, "top": {"eV_against_the_top_on_the_structures_mesh": 0.0, "parting_N5–C6_Å": 2.16, "bonded": "C to 2 Al (×2); N to 2 Al"}, "after": {"eV_against_the_top_on_the_structures_mesh": -1.64, "parting_N5–C6_Å": 4.62, "bonded": "C to 2 Al; N to 2 Al; C to 4 Al"}}, "at_the_top": {"bonds_to_the_slab_Å": {"C1–Al(s)": [2.07, 2.2], "N5–Al(s)": [1.91, 1.96], "C6–Al(s)": [2.02, 2.03]}, "own_bonds_Å": {"C1–H2": 1.1, "C1–C3": 1.41, "C3–H4": 1.1, "C3–N5": 1.37, "C6–H7": 1.1}, "bader_charge_e": -3.38, "bader_charges_e": {"C1": -1.03, "H2": 0.02, "C3": 0.39, "H4": 0.04, "N5": -1.58, "C6": -1.26, "H7": 0.05}, "work_function_eV": {"clean": 4.22, "with_it": 3.85}, "largest_move_of_a_slab_atom_Å": 0.29, "wavenumbers_cm-1": "324i 187 203 247 350 391 415 433 496 659 719 784 808 918 1014 1177 1226 1343 2943 2979 3024", "structure_Å": "C1 0.00 0.00 1.67; H2 -0.51 0.53 2.49; C3 1.24 -0.54 2.07; H4 1.65 -0.28 3.06; N5 2.04 -1.31 1.26; C6 3.87 -2.44 1.41; H7 3.85 -2.41 2.51; Al(s) -1.10 -0.78 0.10; Al(s) 0.38 1.44 0.05; Al(s) 2.84 -0.18 -0.13; Al(s) 1.30 -2.40 -0.13; Al(s) 5.18 -1.68 0.08; Al(s) 3.64 -3.96 0.10"}}, "run_times": ["a search for a fragment's poses with the learned potential PET-MAD (91 atoms): 917 s on 16 vCPUs (Intel Xeon).", "a search for a step's saddles with the learned potential PET-MAD (91 atoms): 918 s on 16 vCPUs (AMD EPYC).", "rev-vdW-DF2 search for a saddle and its ends in our DFT code, with the learned potential PET-MAD choosing the steps (91 atoms): 387 s on 16 vCPUs (Intel Xeon).", "rev-vdW-DF2 relaxation of a slab in our DFT code (84 atoms): 53 s on 16 vCPUs (Intel Xeon).", "rev-vdW-DF2 single point on a slab in our DFT code, with a search for lower electronic states, 3 runs (84 to 91 atoms): 25 to 516 s each on 16 vCPUs (AMD EPYC, Intel Xeon).", "r²SCAN+rVV10 single point on a slab in our DFT code, with a search for lower electronic states, 2 runs (84 to 91 atoms): 108 to 214 s each on 16 vCPUs (AMD EPYC, Intel Xeon).", "optB88-vdW single point on a slab in our DFT code, with a search for lower electronic states, 2 runs (84 to 91 atoms): 37 to 43 s each on 16 vCPUs (AMD EPYC).", "RPBE single point on a slab in our DFT code, with a search for lower electronic states, 2 runs (84 to 91 atoms): 58 to 120 s each on 16 vCPUs (Intel Xeon).", "searches for saddles and their ends with a learned potential, and not DFT (91 atoms): 12 s on one shared H100.", "rev-vdW-DF2 force constants of an adsorbate by finite differences in our DFT code, 2 runs (91 atoms): 462 to 892 s each on 16 vCPUs (AMD EPYC, Intel Xeon)."]}